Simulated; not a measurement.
{"formula": "Na2MnSiO4(CO3)", "space_group": "P2_1/m", "property": "band gap", "method": {"name": "HSE06, without phonons or spin–orbit coupling", "program": "dft", "known_error": "In our tests on 44 magnetic insulators of 3d metals, HSE06 missed the measured gap, mostly an edge of absorption, by 0.7 eV on average, and was usually too wide."}, "notes": ["Whether the gap is direct is judged in the zone of the magnetic cell, which is twice as large as the crystal's primitive cell and folds its bands.", "Excitations within a partly filled d shell can absorb light far below this gap.", "The remaining notes are on the crystal's structure and ground state.", "r²SCAN+U can choose the wrong magnetic order, or give one to a crystal that really has none."], "structure": {"cell": {"a": 5.12, "b": 6.363, "c": 8.881, "beta": 92.05}, "sites": [["Na", "4f", 0.2411, 0.0146, 0.2593], ["Mn", "2e", 0.2071, 0.25, 0.8475], ["Si", "2e", 0.7146, 0.25, 0.071], ["C", "2e", 0.2799, 0.25, 0.5809], ["O", "2e", 0.0503, 0.25, 0.6394], ["O", "2e", 0.3199, 0.25, 0.4449], ["O", "2e", 0.3971, 0.25, 0.0325], ["O", "2e", 0.4663, 0.25, 0.6863], ["O", "2e", 0.8665, 0.25, 0.9135], ["O", "4f", 0.2074, 0.5454, 0.8281]], "relaxed_in": "r²SCAN+U (U = 1.7 eV on Mn)", "starting_structure": "a calculated one from the Materials Project"}, "values": {"band_gap_eV": 3.41, "gap_type": "direct", "least_direct_gap_eV": 3.41, "sizes_of_the_largest_moments_within_atomic_spheres_μB": {"Mn": 2.63}}, "ground_state": {"method": "r²SCAN+U", "program": "dft", "energy_above_hull_meV_per_atom": 32, "band_gap_eV": 2.23, "magnetic_order": "antiferromagnetic"}, "run_times": {"this_property": ["HSE06 single point with band energies (48 atoms, 18 k-points, bands at 8 k-points, spin-polarised): 83 s on 32 vCPUs (Intel Xeon)."]}}